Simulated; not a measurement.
{"formula": "HfTi5C4", "space_group": "C2/m", "property": "orbital make-up of the electronic states", "method": {"name": "r²SCAN, with Löwdin's projections of the states", "program": "our DFT code", "known_error": "In our tests on 61 crystals, our DFT code and VASP agreed within 0.05 eV on a centre and 1 point on a share nine times in ten, but another choice of orbitals often changes a share by 10 to 60% of itself, and typically moves a centre by 0.1 eV, or by 0.3 for an early metal's d and 0.7 for a metal's p."}, "notes": ["Our DFT code projects the states on free atoms' orbitals, made orthogonal by Löwdin's method, and our own script averages over energy, so counts and shares are approximate.", "A shell's centre is the mean energy of the middle 80% of its filled states, over all its element's atoms, and its marks are the means around their 10% and 90% points. Its count includes its share of the bonds, so a formally empty shell has one too.", "Energies are from the Fermi level, and states are counted down to −17 eV. A shell may have gaps between its marks, so its centre is a mean and needn't be a level. Weight in a distant band can pull a mark far out, and the centre too.", "Densities of states are of both spins, and are converged to about 5%, except beside narrow peaks and in dips. Those at the Fermi level are averaged over about 0.1 eV, so beside a steep edge they take in its tail.", "The rest of the states lies in shells that aren't named, such as most elements' outer s, or in no orbital, as between the atoms. Most metals' empty p shells aren't projected on, so their neighbours' counts and shares take in part of that weight.", "These states are calculated without spin–orbit coupling, which would split Hf 5d."], "structure": {"cell": {"a": 13.464, "b": 3.132, "c": 6.217, "beta": 104.72}, "sites": [["Hf", "2a", 0, 0, 0], ["Ti", "2c", 0, 0, 0.5], ["Ti", "4i", 0.334, 0, 0.1443], ["Ti", "4i", 0.3346, 0, 0.6784], ["C", "4i", 0.1738, 0, 0.098], ["C", "4i", 0.4971, 0, 0.7349]], "relaxed_in": "r²SCAN", "starting_structure": "a calculated one from the Alexandria database"}, "values": {"filled_shells": {"Hf 5d": {"electrons_per_atom": 3.0, "centre_eV": null, "lower_mark_eV": null, "upper_mark_eV": -1.0}, "Ti 3d": {"electrons_per_atom": 2.7, "centre_eV": -2.32, "lower_mark_eV": -6.5, "upper_mark_eV": -0.4}, "C 2p": {"electrons_per_atom": 3.4, "centre_eV": -3.41, "lower_mark_eV": -5.0, "upper_mark_eV": -2.0}}, "states_at_the_fermi_level_per_eV_per_atom": 0.57, "mean_states_per_eV_per_atom_in_ranges_from_the_fermi_level": {"−1.5 to 0 eV": 0.53, "−0.3 to 0 eV": 0.46, "0 to 0.3 eV": 0.72, "0 to 1.5 eV": 0.59}, "shares_at_the_fermi_level_percent": {"Ti 3d": 84, "C 2p": 7, "Hf 5d": 3, "the rest": 6}, "states_at_the_fermi_level_per_eV_per_atom_of_its_element": {"Hf 5d": 0.17, "Ti 3d": 0.95, "C 2p": 0.11}}, "ground_state": {"method": "r²SCAN", "program": "our DFT code", "energy_above_hull_meV_per_atom": 94, "magnetic_order": "none"}, "notes_on_the_results": {"notes": ["Part of Hf 5d lies far down, among the s bands, which pull its lower mark down to −10.9 eV, and can pull its centre too, which comes out at −4.14 eV, so neither is given as a value.", "Within 1.5 eV of the Fermi level the density of states, per eV and atom and averaged over about 0.1 eV, is highest (0.85) at −1.10 eV. It stays above half of that from −1.48 to −0.83 eV. Within 1.5 eV of the Fermi level it is lowest (0.32) at −0.35 eV."]}, "run_times": {"this_property": ["Our DFT code, r²SCAN single point with density of states (10 atoms, 864 k-points, 5,324-point k-mesh for the density of states): 65 s on 16 vCPUs (AMD EPYC)."]}}